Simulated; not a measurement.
{"material": "amorphous SiO₂/largely crystalline HfO₂ with an oxide layer of 50% P and 50% Zr", "family": "dipole layers between amorphous silica and largely crystalline hafnia", "design": {"dopant": "Zr", "codopant": "P", "share": 50}, "added_cations_1e14_per_cm2": {"P": 3.63, "Zr": 3.63}, "method": "Learned potentials made this structure. NEP89 quenched the two films, and PET-MAD relaxed them, and then, with every mass set to 25 u, melted the middle of the stack at 5000 K, held it at 3200 K for 4.5 ps, cooled it to 1400 K in 9 ps and then to 100 K, and relaxed it. r²SCAN at 500 eV (PAW, Γ point, dipole correction) then relaxed it for up to 12 steps, towards 0.12 eV/Å. Atoms tagged 0 stayed where the potentials put them, and those tagged 2 moved as one body. The undoped stacks' and crystalline oxides' values were calculated beforehand in the DFT code, with the same PAW files. A threshold shift is the vacuum step of a blank, which is the same stack with a layer of HfO₂, less this stack's. In trials with P alone, no chain of bonds joined the silica to the hafnia in 3 of 16 cells. The shift of such a cell is that of two separate faces with the oxide between them, and not of a bonded gate stack.", "check_against_measurements": "This method missed its check: for six elements, differences between mean shifts were 0.32 V off, where 0.25 was allowed and predicting no change gives 0.44. That supports a large change's direction, and not its size. The other quantities are unchecked. No measured shift was compared for P. No measured shift was compared for Zr.", "limits": "There is no silicon channel, gate metal or fixed charge, and the layer was put at the interface by hand. The potentials have no explicit long-range electrostatics. PET-MAD's energies favour large dipoles more than r²SCAN's do, so it probably exaggerates differences between layers. The slab's free faces can set its gap. The melt's height is fixed by an assumed volume for each oxide, which the added thickness mostly repeats.", "note": "This is one small glass. Its step scatters from glass to glass by 0.6 to 1.2 V, depending on the layer, so only the mean of many is a prediction. A state's shares are as the DFT code divides it among the atoms, and another division would give other shares.", "zero_of_the_shifts": "The blank only adds HfO₂ to HfO₂, which should shift nothing, yet its vacuum step lies 0.26 ± 0.05 V from that of the stack with no layer, for an unknown cause. So the zero of these shifts is unsure by about that much, and those from the blank were mostly more negative than the measured ones.", "threshold_shift_of_all_cells_V": {"mean": -0.347, "standard_error": 0.082, "cells": 127, "mean_from_the_stack_with_no_layer": -0.082}, "r2SCAN": {"vacuum_step_hafnia_less_silica_eV": -0.972, "slab_gap_eV": 4.018, "highest_filled_state_shares": {"O": 0.96, "Si": 0.0, "Hf": 0.04, "P": 0.0, "Zr": 0.0}, "lowest_empty_state_shares": {"O": 0.35, "Si": 0.0, "Hf": 0.19, "P": 0.0, "Zr": 0.46}, "threshold_shift_V": -0.668, "largest_force_left_eV_per_angstrom": 0.448, "dopants": {"P": {"effective_coordination_number": 3.97, "oxygen_bond_angstrom": 1.54, "share_of_its_oxygens_on_Si": 0.12, "share_of_its_oxygens_on_Hf": 0.38}, "Zr": {"effective_coordination_number": 5.14, "oxygen_bond_angstrom": 2.081, "share_of_its_oxygens_on_Si": 0.05, "share_of_its_oxygens_on_Hf": 0.55}}, "Si_O_Si_bridges": 46, "oxygens_on_one_Si": 4, "O_O_bonds": 0}, "HSE06_on_that_structure": {"vacuum_step_hafnia_less_silica_eV": -1.086, "slab_gap_eV": 5.16}, "structure_from_the_learned_potentials": {"cell_angstrom": [10.5, 10.5, 30.0], "elements": "O O Si O Si O Si O O O O Si O Si O O Si O O O O O O Si O O O O Si O O O Si Si Si O O Si O O Si O Si O O Si Si O O Si O Si Si O Si Si O O O O O O O O O O O Si O O Si Si O O Hf Hf O O O Hf Hf O O O O Hf Hf O Hf O Hf Hf O O O O O O O Hf Hf O O O O O O O O O Hf Hf O O O Hf Hf O O Hf O Hf O O O O Hf O Hf Hf O Hf Hf O O O O O Hf O Hf O O O O P P O O O O O P O O O O O Zr O O O P O O Zr O Zr O Zr", "tags": "00001100111011010101000000110000100001011011001110101111010001100100101011122122111212212221211121221111211112211212122221222111222112221212122111111111111111111111111111", "positions_angstrom": [[2.664, 7.051, 7.66], [5.564, 3.476, 8.131], [6.219, 0.589, 7.161], [2.446, 10.055, 9.071], [5.626, 3.913, 11.722], [6.218, 1.007, 10.828], [6.163, 3.412, 6.631], [1.375, 8.033, 5.627], [8.19, 9.882, 10.504], [6.857, 6.639, 10.265], [8.562, 6.542, 15.722], [8.824, 4.387, 7.449], [5.283, 5.487, 12.035], [6.221, 1.283, 12.465], [7.292, 1.156, 8.273], [0.683, 5.615, 11.444], [5.41, 6.345, 6.137], [4.19, 6.97, 10.052], [6.736, 7.254, 5.828], [0.222, 10.077, 10.435], [0.376, 8.959, 7.878], [8.032, 5.595, 8.129], [9.531, 3.603, 8.689], [0.558, 3.048, 8.711], [3.46, 4.846, 8.709], [6.916, 9.828, 6.427], [5.334, 2.646, 12.754], [7.224, 3.894, 11.396], [0.179, 8.973, 6.28], [4.008, 6.889, 5.443], [3.392, 2.081, 8.731], [5.607, 4.732, 5.813], [0.738, 3.995, 11.681], [7.649, 8.38, 6.619], [3.836, 6.4, 8.587], [9.908, 4.815, 6.308], [5.872, 1.86, 6.164], [9.522, 9.567, 11.419], [5.21, 6.528, 7.736], [1.329, 7.796, 10.07], [8.396, 2.813, 11.735], [7.77, 8.082, 8.229], [5.461, 6.806, 11.057], [9.49, 6.69, 9.73], [9.162, 8.438, 5.981], [3.307, 0.58, 8.109], [8.0, 6.793, 9.157], [9.857, 8.022, 11.814], [9.766, 3.501, 12.185], [0.934, 4.253, 6.203], [1.792, 3.744, 12.897], [4.21, 3.451, 8.995], [7.568, 0.813, 9.899], [5.798, 10.428, 13.248], [1.09, 9.231, 9.321], [5.572, 8.809, 13.334], [0.987, 2.714, 5.581], [4.648, 3.502, 10.526], [1.383, 4.032, 7.732], [1.86, 5.415, 5.569], [4.829, 0.07, 7.857], [1.071, 3.212, 10.262], [8.662, 1.896, 10.417], [2.594, 0.757, 6.654], [7.766, 3.491, 6.649], [7.732, 1.797, 12.843], [0.278, 0.039, 5.774], [2.464, 6.873, 6.04], [5.553, 8.202, 11.845], [0.528, 1.597, 7.963], [0.129, 6.981, 10.812], [1.073, 1.298, 6.433], [8.371, 1.156, 18.7], [6.69, 2.33, 15.926], [5.994, 4.241, 19.237], [2.365, 8.819, 24.136], [0.894, 8.822, 22.743], [10.18, 0.353, 20.885], [8.865, 8.83, 22.535], [2.367, 1.817, 24.136], [6.589, 6.566, 15.661], [9.994, 6.71, 20.908], [9.943, 10.128, 17.388], [1.219, 0.07, 24.557], [6.539, 4.673, 14.814], [2.366, 5.315, 24.134], [10.282, 3.568, 23.02], [10.236, 3.516, 20.906], [7.619, 5.321, 24.12], [3.664, 7.068, 24.506], [5.029, 7.07, 23.03], [0.893, 1.912, 20.46], [3.663, 0.068, 24.511], [4.839, 3.655, 20.916], [8.927, 7.972, 18.781], [6.819, 7.857, 17.31], [8.866, 1.82, 22.538], [7.573, 3.403, 20.371], [0.898, 5.318, 22.737], [5.027, 0.069, 23.033], [3.016, 5.131, 20.359], [4.981, 7.997, 20.285], [2.459, 0.46, 20.417], [0.909, 8.965, 19.316], [3.611, 8.823, 22.55], [0.963, 5.114, 15.581], [2.261, 7.049, 20.49], [2.407, 3.193, 20.604], [7.469, 9.714, 20.024], [6.141, 8.821, 22.737], [5.03, 3.569, 23.03], [8.856, 5.004, 20.443], [5.229, 0.366, 20.912], [6.143, 1.818, 22.744], [4.426, 5.422, 19.114], [10.284, 7.07, 23.019], [3.129, 8.876, 20.243], [8.916, 7.073, 24.488], [6.473, 0.068, 24.555], [7.618, 8.821, 24.122], [8.869, 5.322, 22.535], [6.731, 7.916, 19.311], [1.219, 3.57, 24.557], [8.914, 0.072, 24.499], [3.615, 1.816, 22.55], [2.004, 3.113, 16.478], [9.434, 9.859, 19.311], [1.634, 5.19, 18.795], [7.621, 1.818, 24.126], [10.281, 0.072, 23.023], [3.663, 3.565, 24.506], [3.994, 1.828, 20.265], [7.105, 1.32, 20.325], [6.143, 5.321, 22.736], [6.474, 3.573, 24.551], [1.221, 7.067, 24.551], [9.638, 5.305, 18.62], [8.914, 3.571, 24.491], [0.504, 6.921, 19.223], [3.615, 5.316, 22.55], [0.378, 4.348, 17.284], [0.897, 1.821, 22.741], [6.475, 7.072, 24.55], [8.168, 9.983, 15.318], [10.376, 9.049, 14.966], [9.498, 10.211, 14.504], [3.492, 7.439, 14.904], [4.55, 6.884, 15.848], [2.41, 8.169, 15.646], [3.444, 2.025, 18.252], [6.118, 4.433, 17.173], [2.04, 0.639, 16.685], [2.177, 1.93, 17.445], [4.419, 3.552, 15.442], [9.895, 1.119, 14.955], [5.786, 2.123, 19.114], [6.571, 7.937, 14.235], [9.407, 3.13, 16.771], [1.608, 9.183, 17.209], [3.245, 9.003, 18.29], [2.999, 6.234, 14.079], [7.104, 5.957, 19.81], [5.912, 3.663, 15.803], [9.384, 10.229, 12.93], [0.935, 2.179, 18.405], [2.486, 4.345, 14.668], [0.415, 7.46, 17.215], [9.078, 8.166, 16.598], [4.067, 8.528, 13.936], [8.547, 1.455, 16.606]]}, "structure_after_r2SCAN": {"cell_angstrom": [10.5, 10.5, 30.0], "elements": "O O Si O Si O Si O O O O Si O Si O O Si O O O O O O Si O O O O Si O O O Si Si Si O O Si O O Si O Si O O Si Si O O Si O Si Si O Si Si O O O O O O O O O O O Si O O Si Si O O Hf Hf O O O Hf Hf O O O O Hf Hf O Hf O Hf Hf O O O O O O O Hf Hf O O O O O O O O O Hf Hf O O O Hf Hf O O Hf O Hf O O O O Hf O Hf Hf O Hf Hf O O O O O Hf O Hf O O O O P P O O O O O P O O O O O Zr O O O P O O Zr O Zr O Zr", "tags": "00001100111011010101000000110000100001011011001110101111010001100100101011122122111212212221211121221111211112211212122221222111222112221212122111111111111111111111111111", "positions_angstrom": [[2.664, 7.051, 7.66], [5.564, 3.476, 8.131], [6.219, 0.589, 7.161], [2.446, 10.055, 9.071], [5.576, 4.028, 11.711], [6.173, 1.128, 10.779], [6.163, 3.412, 6.631], [1.375, 8.033, 5.627], [8.154, 9.97, 10.508], [6.778, 6.693, 10.24], [8.56, 6.784, 15.805], [8.824, 4.387, 7.449], [5.2, 5.59, 12.0], [6.166, 1.425, 12.409], [7.292, 1.156, 8.273], [0.644, 5.715, 11.451], [5.41, 6.345, 6.137], [4.124, 7.035, 10.025], [6.736, 7.254, 5.828], [0.2, 10.184, 10.3], [0.376, 8.959, 7.878], [8.032, 5.595, 8.129], [9.531, 3.603, 8.689], [0.558, 3.048, 8.711], [3.46, 4.846, 8.709], [6.916, 9.828, 6.427], [5.29, 2.772, 12.753], [7.169, 4.013, 11.351], [0.179, 8.973, 6.28], [4.008, 6.889, 5.443], [3.392, 2.081, 8.731], [5.607, 4.732, 5.813], [0.688, 4.091, 11.628], [7.649, 8.38, 6.619], [3.836, 6.4, 8.587], [9.908, 4.815, 6.308], [5.872, 1.86, 6.164], [9.55, 9.735, 11.34], [5.21, 6.528, 7.736], [1.273, 7.847, 10.077], [8.342, 2.932, 11.682], [7.77, 8.082, 8.229], [5.39, 6.9, 11.033], [9.399, 6.732, 9.829], [9.162, 8.438, 5.981], [3.307, 0.58, 8.109], [7.953, 6.795, 9.162], [9.85, 8.205, 11.826], [9.706, 3.634, 12.122], [0.934, 4.253, 6.203], [1.762, 3.837, 12.81], [4.21, 3.451, 8.995], [7.536, 0.885, 9.894], [5.774, 10.567, 13.166], [1.083, 9.259, 9.297], [5.542, 8.968, 13.24], [0.987, 2.714, 5.581], [4.626, 3.544, 10.523], [1.383, 4.032, 7.732], [1.86, 5.415, 5.569], [4.829, 0.07, 7.857], [1.057, 3.263, 10.252], [8.615, 1.987, 10.391], [2.594, 0.757, 6.654], [7.766, 3.491, 6.649], [7.672, 1.932, 12.792], [0.278, 0.039, 5.774], [2.464, 6.873, 6.04], [5.436, 8.323, 11.775], [0.528, 1.597, 7.963], [0.068, 7.086, 10.855], [1.073, 1.298, 6.433], [8.074, 1.973, 18.479], [6.492, 2.725, 15.795], [5.556, 4.94, 18.952], [1.9, 9.549, 23.787], [0.43, 9.552, 22.394], [9.78, 1.015, 20.57], [8.401, 9.56, 22.187], [1.902, 2.547, 23.787], [6.537, 6.749, 15.555], [9.553, 7.458, 20.608], [9.349, 10.759, 17.01], [0.754, 0.8, 24.208], [6.327, 4.947, 14.547], [1.901, 6.045, 23.785], [9.818, 4.298, 22.672], [9.783, 4.235, 20.562], [7.155, 6.05, 23.771], [3.199, 7.797, 24.157], [4.564, 7.799, 22.682], [0.421, 2.625, 20.129], [3.198, 0.798, 24.162], [4.349, 4.387, 20.557], [8.612, 8.687, 18.487], [6.674, 8.368, 16.939], [8.401, 2.549, 22.189], [7.108, 4.126, 20.092], [0.433, 6.047, 22.388], [4.562, 0.799, 22.684], [2.559, 5.833, 19.903], [4.598, 8.724, 19.859], [2.052, 1.144, 20.137], [0.579, 9.7, 18.827], [3.147, 9.553, 22.201], [0.752, 5.808, 14.92], [1.888, 7.781, 20.113], [1.937, 3.899, 20.155], [7.051, 10.448, 19.565], [5.676, 9.55, 22.388], [4.565, 4.298, 22.681], [8.412, 5.73, 20.127], [4.802, 1.082, 20.562], [5.679, 2.547, 22.395], [3.972, 6.064, 18.65], [9.82, 7.799, 22.67], [2.745, 9.638, 19.85], [8.452, 7.802, 24.14], [6.008, 0.797, 24.206], [7.154, 9.55, 23.773], [8.404, 6.051, 22.186], [6.351, 8.62, 18.937], [0.754, 4.299, 24.208], [8.45, 0.802, 24.15], [3.15, 2.546, 22.201], [1.377, 3.82, 16.297], [9.045, 10.601, 18.966], [1.167, 5.955, 18.354], [7.156, 2.548, 23.777], [9.816, 0.802, 22.674], [3.199, 4.294, 24.157], [3.53, 2.528, 19.894], [6.665, 2.054, 19.997], [5.679, 6.05, 22.387], [6.009, 4.302, 24.202], [0.757, 7.796, 24.203], [9.205, 6.095, 18.38], [8.449, 4.301, 24.142], [0.101, 7.667, 18.965], [3.15, 6.045, 22.201], [-0.218, 5.623, 16.65], [0.432, 2.55, 22.392], [6.01, 7.801, 24.201], [8.123, 10.1, 14.74], [10.526, 9.733, 14.892], [9.48, 10.679, 14.266], [3.488, 7.73, 14.88], [4.542, 7.219, 15.848], [2.341, 8.404, 15.579], [2.889, 2.663, 17.923], [5.964, 4.937, 16.896], [1.594, 1.288, 16.273], [1.602, 2.545, 17.134], [4.192, 3.887, 15.361], [9.584, 1.641, 14.719], [5.343, 2.84, 18.779], [6.555, 8.032, 14.071], [9.118, 3.993, 16.443], [1.364, 9.766, 16.758], [2.956, 9.816, 17.902], [3.112, 6.532, 13.994], [6.656, 6.676, 19.472], [5.685, 4.023, 15.604], [9.632, 10.64, 12.703], [0.37, 2.448, 18.099], [2.27, 4.725, 14.5], [0.086, 7.981, 16.89], [8.739, 8.758, 16.326], [4.073, 8.843, 13.954], [8.456, 2.233, 16.425]]}, "run_times": ["melt and quench of 2 cells with the learned potential PET-MAD, 64 runs (170 atoms): 2,089 to 5,265 s each on 4 vCPUs (AMD EPYC, Intel Xeon).", "r²SCAN relaxation, 128 runs (170 atoms): 126 to 1,198 s each on 16 vCPUs (AMD EPYC, Intel Xeon).", "HSE06 single point, 4 runs (170 atoms): 763 to 935 s each on 16 vCPUs (Intel Xeon)."]}